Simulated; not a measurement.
{"molecule": "YCl2(NMe2)", "what": "The cross section and rate for the ionisation of dichloro(dimethylamido)yttrium by electrons, with its polarisability, in the gas", "formula": "C2H6Cl2NY", "ligands": {"NMe2": "dimethylamido"}, "about": "Each species is calculated as one molecule in vacuum, in its lowest form found. Molecules are chosen to fill series, and some have never been made.", "series": ["The ions of MCl2(NMe2), in the gas", "The ions of YCl2X, in the gas", "The ions of YCl₃₋ₙ(NMe2)ₙ, in the gas"], "method": {"structure": "The lowest form found of the neutral, a singlet, from starts that the learned potential OrbMol-v2 proposed. It was relaxed in ωB97X-D3(BJ), in PySCF.", "cross_section": "The binary-encounter-Bethe (BEB) model of Kim and Rudd (Phys. Rev. A 50, 3954), a formula with no fitted constant, on the binding and kinetic energies of Hartree–Fock orbitals from PySCF 2.15.1. Those are in def2-TZVP. The level with the largest share (100%) of the orbital that ωB97X-D3(BJ)'s ion lacks is moved to ωB97M-V's vertical ionisation energy, as is any that lies above that, and the others keep Hartree–Fock's energies, which are often too deep. The rates depend strongly on those levels, so they're rougher than the peak. It's the total over all the ions that a collision gives, but leaves out excitation followed by autoionisation. Orbitals of like energies are listed together. Atoms beyond Ne have that basis uncontracted, and SBKJC core potentials, after Huo and Kim (Chem. Phys. Lett. 319, 576). Ionisation from those cores is left out.", "on_G₀W₀'s_levels": "The same sum, on ωB97X-D3(BJ)'s orbitals in that basis, with their binding energies from PySCF's G₀W₀ (density-fitted, by analytic continuation), and with no level moved. Each estimates a band of the photoelectron spectrum, without spin–orbit coupling, though beyond about 20 eV a real band often breaks up into satellites. Levels that DFT puts deeper than 40 eV only keep DFT's energies, and are marked so. A level's make-up is Löwdin's, in the free atoms' orbitals.", "dipole_and_polarisability": "ωB97M-V without its VV10 term, in PySCF, with all electrons in x2c-TZVPPall and diffuse functions. The polarisability is the electronic part alone, from the dipole in small static fields."}, "checks_against_measurements": ["On 1 measured peak cross section of a transition metal's compound, BEB on Hartree–Fock's levels is off by 0.30 Å² (2.0%), but that is too few to judge. BEB on G₀W₀'s levels is off by 9.7%.", "The rates, and the cross sections away from the peak, aren't checked.", "On 23 measured first photoelectron bands of transition metals' compounds (mostly closed shells), G₀W₀ is off by a mean of 0.25 eV (2.6%) and at most 0.7 eV, which passes the limit of 5% that was set beforehand. Their deeper levels aren't checked.", "On 16 measured polarisabilities (of hydrides, halides, three metallocenes and OsO4), ωB97M-V is off by a mean of 0.31 Å³ (3.6%), which passes the limit of 6% that was set beforehand, as do its trends. It had no case like this one, so this counts as unchecked."], "vertical_ionisation_energy_eV": {"ωB97M-V": 8.53, "PBE0-D3(BJ)": 8.42, "r²SCAN-D4": 8.34, "B2GP-PLYP-D3(BJ)": 8.58, "CCSD(T)": 8.66}, "Hartree–Fock_orbitals_[binding_eV,kinetic_eV,electrons]": [[9.6, 38.2, 2, "moved to the ionisation energy"], [11.8, 31.4, 2], [12.0, 22.3, 4], [12.2, 21.5, 2], [12.6, 24.9, 2], [12.7, 33.0, 2], [13.2, 23.5, 2], [14.1, 34.0, 2], [14.9, 27.5, 2], [16.4, 33.6, 2], [17.1, 27.0, 4], [22.5, 40.2, 2], [26.0, 36.7, 2], [28.1, 16.1, 4], [31.8, 46.3, 2], [36.6, 35.5, 6], [61.6, 24.3, 2], [306.2, 436.0, 4], [422.6, 601.9, 2]], "BEB_cross_section_Å²": {"10 eV": 0.256, "12 eV": 0.623, "15 eV": 2.8, "20 eV": 6.96, "30 eV": 12.5, "50 eV": 17.0, "70 eV": 18.0, "100 eV": 17.4, "200 eV": 13.7, "500 eV": 7.96, "1000 eV": 4.8}, "its_peak": {"eV": 72, "Å²": 18.0}, "BEB_rate_coefficient_for_Maxwellian_electrons_m³_per_s": {"kT = 2 eV": {"value": 5e-16, "with_the_methods'_highest_and_lowest_ionisation_energies": [4.7e-16, 5.4e-16]}, "kT = 3 eV": {"value": 3.9e-15, "with_the_methods'_highest_and_lowest_ionisation_energies": [3.8e-15, 4e-15]}, "kT = 5 eV": {"value": 2.5e-14, "with_the_methods'_highest_and_lowest_ionisation_energies": [2.5e-14, 2.5e-14]}, "kT = 10 eV": {"value": 1.3e-13, "with_the_methods'_highest_and_lowest_ionisation_energies": [1.3e-13, 1.3e-13]}}, "on_G₀W₀'s_levels": {"G₀W₀_levels_[binding_eV,kinetic_eV,electrons,make-up]": [[8.8, 39.1, 2, "65% N 2p"], [11.0, 34.1, 2, "54% Cl 3p, 24% N 2p"], [11.3, 22.7, 4, "96% Cl 3p"], [11.5, 21.7, 2, "88% Cl 3p"], [11.8, 25.1, 2, "89% Cl 3p"], [11.8, 32.0, 2, "39% Cl 3p, 24% N 2p"], [12.3, 23.7, 2, "87% Cl 3p"], [13.4, 34.2, 2, "52% C 2p, 32% H 1s"], [14.2, 28.1, 2, "59% C 2p, 38% H 1s"], [15.3, 34.9, 2, "48% C 2p, 28% N 2p"], [15.9, 27.2, 4, "51% C 2p, 25% H 1s"], [20.1, 41.3, 2, "32% H 1s, 23% C 2p"], [23.1, 37.9, 2, "48% C 2s, 32% H 1s"], [23.6, 15.9, 4, "89% Cl 3s"], [27.3, 47.2, 2, "38% N 2s, 27% C 2s"], [33.1, 35.5, 6, "96% Y 4p"], [54.5, 24.5, 2, "98% Y 4s", "DFT's"], [280.3, 435.5, 4, "99% C 1s", "DFT's"], [391.7, 601.4, 2, "100% N 1s", "DFT's"]], "BEB_cross_section_Å²": {"10 eV": 0.183, "12 eV": 0.86, "15 eV": 3.62, "20 eV": 8.3, "30 eV": 14.4, "50 eV": 19.3, "70 eV": 20.1, "100 eV": 19.3, "200 eV": 15.0, "500 eV": 8.68, "1000 eV": 5.22}, "its_peak": {"eV": 70, "Å²": 20.1}, "BEB_rate_coefficient_for_Maxwellian_electrons_m³_per_s": {"kT = 2 eV": 5.8e-16, "kT = 3 eV": 4.7e-15, "kT = 5 eV": 3e-14, "kT = 10 eV": 1.5e-13}, "agreement": "Its first level, at 8.84 eV, is 4% above ωB97M-V's vertical ionisation energy. Its peak is 12% above that on Hartree–Fock's levels, and its rate at kT = 3 eV is 21% above theirs."}, "in_ωB97M-V": {"dipole_moment_D": 2.85, "mean_polarisability_Å³": 15.1}, "atoms_in_ωB97X-D3(BJ)_Å": "Y 0.000 0.000 0.000; Cl 0.354 1.117 2.174; Cl -2.085 -0.185 -1.311; C 1.691 -1.596 -2.117; N 1.686 -0.913 -0.835; C 2.990 -0.938 -0.194; H 1.974 -2.653 -2.013; H 2.397 -1.132 -2.820; H 0.696 -1.562 -2.574; H 2.955 -0.418 0.770; H 3.755 -0.446 -0.811; H 3.328 -1.966 -0.005", "run_times": ["ωB97X-D3(BJ) relaxations of a neutral species, with its vibrations, and its single points in four functionals and with spin–orbit coupling, and its ions at that structure, its Hartree–Fock orbitals and its dipole in small fields, in PySCF (12 atoms): 1,102 s on 8 vCPUs (AMD EPYC).", "ωB97X-D3(BJ) single points of a neutral and its cation, with the neutral's Hartree–Fock orbitals and G0W0 levels, in PySCF (12 atoms): 98 s on 8 vCPUs (AMD EPYC)."]}